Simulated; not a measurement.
{"property": "migration barrier, by several methods", "host": "HfO2", "host_structure": "monoclinic", "defect": "interstitial Ta", "charge": 5, "unpaired_electrons": 0, "definition": "The highest point of the lowest path that was found on which the guest can travel without end in at least one direction, counted from the defect's lowest form (a form is a relaxed local minimum), at a fixed charge and spin. As for diffusion in equilibrium, the path needn't pass through that form, though a guest that starts there has to get out of it first. The guest may take a host atom's site while that atom stays beside it (within 3.3 Å for the lowest form, unless the path has a lower one, and about 4.7 Å on the way, or 0.3 Å more in the larger cell). It leaves out the energy to form the defect, and any trapping at others. That path is r²SCAN's, for travel along [1 0 1]. A rough first look in r²SCAN tried the charges +5, +4, +3 and +2. This one was taken as the lowest of those over part of the gap. It needn't be the stable one at a given Fermi level.", "in_every_method": "The structures are r²SCAN's, in fixed supercells on the host's r²SCAN lattice, and the other methods' values are at those. A method shares the doubts of those that it builds on. There is no zero-point, thermal or spin–orbit term, and the two functionals have no added dispersion term. The values are for supercells with no spin polarisation, and a state with opposite moments on two parts of the defect can be lower. A charged cell has a uniform background, and no correction, which would nearly cancel in a barrier.", "check_against_measurements": "The only measured barriers of interstitials in oxides were of H, Li and He in TiO₂, SnO₂ and In₂O₃. The methods agreed far better with each other than with those. The search can miss a lower form or path, which no later method would mend, and a measured barrier can include trapping or be along a harder direction.", "methods": [{"method": "r²SCAN", "program": "dft", "how": "Plane-wave PAW DFT, on the host's r²SCAN lattice, with the supercell fixed and all atoms free. Forms were relaxed from many starts and joined by climbing-image elastic bands, in r²SCAN at 420 eV, in 96 sites with one mean-value k-point. The search then went on from its low forms and hops in 240 sites with the Γ point. In all it took 242 relaxations and 194 bands in r²SCAN. r²SCAN's barrier is from single points on the deciding structures, at 520 eV with one mean-value k-point. Those runs were made earlier, and aren't among the times below.", "known_error": "It missed 5 measured barriers in oxides by 0.42 eV on average (at worst 1.16 too low).", "barrier_eV": 2.44}, {"method": "HSE06", "program": "dft", "how": "r²SCAN's value, plus the change from r²SCAN to HSE06 in self-consistent single points, in 96 sites at 520 eV with one mean-value k-point.", "known_error": "It missed 5 measured barriers in oxides by 0.44 eV on average (at worst 1.17 too low).", "doubts": ["Some of these results are doubtful; see the notes after them."], "barrier_eV": 2.36, "notes_on_the_results": {"doubts": ["r²SCAN's value in the smaller cell, where this and the later corrections are taken, differs from the larger cell's by 0.25 eV."]}}, {"method": "RPA+ on r²SCAN's orbitals", "program": "dft", "how": "r²SCAN's value, plus the change from r²SCAN to exact exchange with random-phase correlation and a local short-range correction, evaluated once on r²SCAN's orbitals. That is for the whole cell of 96 sites at 500 eV, without the cores' correlation, at the one k-point (½, ½, 0).", "known_error": "It missed 5 measured barriers in oxides by 0.47 eV on average (at worst 1.16 too low). Another k-point moved its change by up to 0.24 eV in a test with a small gap, and by 0.03 or less in four others.", "barrier_eV": 2.54, "each_run_with_its_scf": ["32.5 minutes on 60 vCPUs, with 39 GiB", "62.1 minutes on 60 vCPUs, with 39 GiB"]}, {"method": "RPA+ on HSE06's orbitals", "program": "dft", "how": "HSE06's value, plus the change from HSE06 to exact exchange with random-phase correlation and a local short-range correction, evaluated once on HSE06's orbitals. That is for the whole cell of 96 sites at 500 eV, without the cores' correlation, at the one k-point (½, ½, 0).", "known_error": "It missed 5 measured barriers in oxides by 0.47 eV on average (at worst 1.16 too low). Other k-points moved its change by up to 0.05 eV in five hops in Si and Ge.", "barrier_eV": 2.55, "each_run_with_its_scf": ["97.7 minutes on 60 vCPUs, with 63 GiB", "40.2 minutes on 60 vCPUs, with 63 GiB"]}, {"method": "CCSD(T) embedded in RPA+", "program": "dft", "how": "The value in RPA+ on HSE06's orbitals, plus the change when coupled cluster with singles, doubles and perturbative triples replaces it for a region around the defect, in the same cell and at the same k-point. It keeps about 8 to 11 virtual natural orbitals for each occupied one, with an MP2 correction for more. The rest of the crystal stays in RPA+.", "known_error": "It missed 5 measured barriers in oxides by 0.46 eV on average (at worst 1.13 too low). A larger region or more virtual orbitals moved it by up to 0.03 eV in five simple closed-shell hops.", "why_null": "It wasn't run, since a region of whole shells, with all the nearest neighbours of the atoms that change, would have over about 48 occupied orbitals, the limit that was set for these machines' memory.", "barrier_eV": null}], "structures": {"about": "r²SCAN's places in the smaller cell, in Å, of the atoms near the change, at the minimum and then at the saddle, where like atoms are paired by nearness. The saddle needn't lie beside the minimum, so the arrows needn't show a single hop, and an atom's periodic image may be nearer to the guest than the place that is shown.", "unit_cell_ang": [[5.114, 0.0, 0.0], [0.0, 5.182, 0.0], [-0.871, 0.0, 5.223]], "supercell_ang": [[-1.741, 0.0, 10.446], [9.357, 0.0, 5.223], [-0.871, 10.363, 5.223]], "atoms": ["Ta 0.00 0.00 0.00 → 0.43 -0.50 -1.85", "O 1.81 0.91 -0.53 → 1.59 0.87 -1.25", "Hf 2.93 0.01 1.27 → -0.66 -0.21 1.25", "Hf 2.78 -0.43 -2.16 → 3.46 -0.08 -2.98", "O 1.22 -1.57 -1.16 → 0.90 -1.99 -0.86", "O -1.54 -1.07 -0.28 → -1.43 -0.93 -0.44", "O -0.97 1.45 0.74 → -1.05 1.65 0.68", "O -0.50 0.64 -1.82 → -0.84 0.87 -2.19", "O 4.54 0.66 -1.87 → 4.51 0.87 -1.69", "O 4.12 1.49 0.71 → 3.89 1.38 0.83", "O 3.93 -1.96 -2.81 → 3.92 -2.01 -2.91", "O 1.63 -1.44 -3.74 → 1.47 -1.17 -3.41", "O 3.61 -1.11 -0.24 → 3.51 -1.17 -0.30", "O 0.88 -1.26 1.34 → 0.84 -1.51 1.64", "O 2.07 1.10 -3.38 → 2.06 1.18 -3.75", "O 1.34 1.13 1.92 → 1.13 1.01 1.72", "O 3.05 -1.77 2.32 → 3.15 -1.89 2.45", "O -1.98 -1.92 2.32 → -1.88 -1.68 2.15", "O -1.18 -1.91 -2.87 → -0.98 -1.73 -2.84", "O 3.62 0.60 3.21 → 3.59 0.73 3.50", "O -1.40 0.61 3.37 → -1.40 0.59 3.11", "O 4.95 1.51 -4.53 → 4.71 1.22 -4.20", "Hf 2.31 2.79 0.47 → 2.26 2.48 0.46", "Hf 0.49 2.29 -2.63 → 0.53 2.38 -2.74", "O 4.40 -1.11 -5.36 → 4.27 -0.97 -5.26", "Hf 1.64 -0.42 3.58 → 1.94 -0.39 3.17", "O 1.21 3.58 -1.15 → 1.19 3.56 -1.19", "Hf 0.53 -3.01 -2.58 → 0.63 -3.27 -2.58", "Hf -0.34 2.21 2.72 → -0.29 2.38 2.65", "Hf 2.28 -2.76 0.41 → 2.41 -2.58 0.53", "Hf 5.54 0.00 -0.16 → 5.10 -0.05 0.07", "Hf -2.35 -0.41 -2.22 → -2.54 -0.34 -2.21", "Hf 3.17 -2.69 -4.66 → 3.29 -2.73 -4.81", "Hf -0.36 -3.08 2.65 → -0.25 -3.08 2.68", "O 5.87 -1.41 1.40 → 5.92 -1.50 1.48", "Hf 4.88 2.24 2.65 → 4.75 2.21 2.62", "Hf -3.12 -0.42 3.00 → -3.34 -0.39 3.12", "Hf 5.69 2.19 -2.64 → 5.74 2.27 -2.57"]}, "run_times": ["r²SCAN single point, in the DFT code, 2 runs (97 atoms): 9 to 18 s each on 16 vCPUs (AMD EPYC).", "HSE06 single point, in the DFT code, 2 runs (97 atoms): 97 to 100 s each on 16 vCPUs (AMD EPYC).", "RPA+ single point on r²SCAN's orbitals, in the DFT code, 2 runs (97 atoms): 1,952 to 3,726 s each on 60 vCPUs (AMD EPYC, Intel Xeon).", "RPA+ single point on HSE06's orbitals, in the DFT code, 2 runs (97 atoms): 2,412 to 5,864 s each on 60 vCPUs (AMD EPYC, Intel Xeon)."]}